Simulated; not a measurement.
{"material": "amorphous NbTaO₅ on 4H-SiC", "family": "amorphous insulators on GaN and silicon carbide", "design": {"channel": "4H-SiC", "host": "Nb", "guest": "Ta", "share": 0.5, "nitrogen": 0}, "what": "one cell of amorphous NbTaO₅", "formula": "Nb14Ta14O70", "method": "Quenched from the melt with the learned potential PET-MAD, which also gave the vibrations, and relaxed with its cell in r²SCAN (our DFT code). The gap with vibrations is from one snapshot, so its difference from the gap at rest is noisy. A gap is at Γ. It passes over one filled level for every 20 anions, and up to as many empty ones that are spread over fewer than ten atoms. Our DFT code is version 0.2.0, and VASP is version 6.6.1, in our patched build r10. PET-MAD gives forces in two ways, as the gradient of its energy and by a quicker direct prediction, which needn't agree with it. This cell was quenched with the gradient, and the glasses in the method's own check against measurements with the direct forces. The optical permittivity is from r²SCAN in VASP.", "check_against_measurements": {"summary": "Barriers for holes were compared with 18 photoemission values from three groups, mostly of simple oxides on GaN. A change of insulator within one group's values was 0.63 eV off, against 1.03 eV for predicting no change, but among the metal oxides alone it was hardly better than predicting no change. Barriers for electrons failed the same check (1.6 eV off, no better than no change), and oxynitrides, the interface's own dipole and the other properties are unchecked.", "properties": {"barrier for holes": {"bar": "missed, with an error in a change of 0.63 eV, where 0.5 was allowed and predicting no change gives 1.03", "least_change_taken_as_resolved": "0.65 eV"}}, "failed": {"barrier for electrons": "an error in a change of 1.63 eV, against a bar of 0.50 and 1.60 for predicting no change"}}, "known_limit": "Against 12 measured cases on GaN and SiC, ten of this method's conduction edges were within about 0.8 eV, as often high as low. MgO's was about 3 eV too low, and that of an oxide of Al and Ti 1.5 eV too high. So a change in the barrier for electrons between insulators was no better than predicting none.", "caveats": ["By our own rule, a cell is partly crystallised if its cations' strongest Bragg peak is over half a perfect crystal's. Glassy ones have 0.15 to 0.4 of it, and some lie between.", "The hybrid's gaps of these glasses can miss those of real films by about 2 eV either way. Silica's is 9.9 eV against a measured 8.9 (Afanas'ev and Stesmans, 2000), and MgO's barriers on GaN are 2.3 eV for holes and 0.1 for electrons, against a measured 1.2 and 2.8 (Supardan and colleagues, 2019)."], "quench_ps": 14.4, "partly_crystallised": false, "density_g_cm3": 5.336, "optical_permittivity_zz": 4.204, "gap_ev": {"r2scan": 3.642, "hse06": 4.682, "dielectric_dependent_pbe0": 5.336, "dielectric_dependent_pbe0_with_vibrations": 4.961}, "cations": {"Nb": {"anions_around": 5.643, "median_bond_angstrom": 1.96}, "Ta": {"anions_around": 5.429, "median_bond_angstrom": 1.94}}, "largest_force_left_ev_angstrom": 0.046, "structure_from_learned_potential": {"lattice_angstrom": [[11.57, 0.0, 0.0], [0.0, 11.57, 0.0], [0.0, 0.0, 11.57]], "sites_fractional": [["Nb", 0.9668, 0.0894, 0.3496], ["Nb", 0.5622, 0.9858, 0.2071], ["Nb", 0.0214, 0.1512, 0.8383], ["O", 0.7413, 0.3309, 0.2327], ["Ta", 0.1977, 0.5349, 0.4305], ["O", 0.1133, 0.4605, 0.5435], ["O", 0.2512, 0.8452, 0.7098], ["Nb", 0.5225, 0.0269, 0.8897], ["O", 0.0419, 0.5697, 0.0011], ["O", 0.8747, 0.366, 0.5756], ["O", 0.1177, 0.8593, 0.9423], ["O", 0.1553, 0.4236, 0.3032], ["O", 0.1208, 0.0642, 0.3667], ["Nb", 0.5151, 0.4979, 0.438], ["O", 0.7026, 0.9388, 0.1412], ["O", 0.4126, 0.3773, 0.1783], ["O", 0.5054, 0.8413, 0.2269], ["O", 0.4365, 0.7097, 0.6778], ["O", 0.3849, 0.0334, 0.2932], ["O", 0.5867, 0.1711, 0.8804], ["O", 0.4703, 0.8821, 0.5259], ["O", 0.2204, 0.4106, 0.0657], ["Nb", 0.0164, 0.1957, 0.0894], ["O", 0.0901, 0.0679, 0.9943], ["Ta", 0.6524, 0.3329, 0.8695], ["O", 0.5457, 0.1826, 0.2172], ["Ta", 0.2537, 0.3364, 0.2121], ["Ta", 0.0197, 0.4298, 0.6882], ["O", 0.864, 0.6873, 0.4756], ["O", 0.1027, 0.2767, 0.9212], ["O", 0.4437, 0.6398, 0.1278], ["O", 0.5069, 0.6531, 0.3903], ["O", 0.895, 0.0882, 0.7399], ["O", 0.6327, 0.8925, 0.9129], ["O", 0.0082, 0.2626, 0.7069], ["Ta", 0.8407, 0.5201, 0.5103], ["Ta", 0.467, 0.1783, 0.3743], ["O", 0.1089, 0.6393, 0.3358], ["O", 0.342, 0.8156, 0.9329], ["O", 0.2632, 0.5655, 0.9053], ["Ta", 0.3398, 0.7959, 0.5783], ["O", 0.6659, 0.7125, 0.1035], ["O", 0.3219, 0.2408, 0.3391], ["O", 0.9624, 0.0517, 0.1692], ["Ta", 0.5799, 0.0031, 0.5631], ["Nb", 0.5311, 0.5837, 0.7368], ["Ta", 0.7374, 0.8281, 0.0127], ["Ta", 0.8829, 0.3971, 0.2269], ["O", 0.879, 0.9133, 0.9924], ["O", 0.4824, 0.4995, 0.5914], ["Nb", 0.5622, 0.6743, 0.2282], ["O", 0.9637, 0.4563, 0.8466], ["O", 0.1696, 0.2087, 0.1566], ["O", 0.601, 0.3366, 0.0339], ["O", 0.4688, 0.1282, 0.5284], ["O", 0.8953, 0.9396, 0.3658], ["Ta", 0.8779, 0.5481, 0.9724], ["Ta", 0.1496, 0.7412, 0.2143], ["O", 0.7539, 0.2823, 0.7527], ["O", 0.9092, 0.1738, 0.9595], ["O", 0.0007, 0.7771, 0.1458], ["O", 0.2793, 0.7971, 0.3069], ["O", 0.9296, 0.5625, 0.6457], ["O", 0.1531, 0.9174, 0.1939], ["Nb", 0.7938, 0.8207, 0.4236], ["O", 0.5939, 0.5084, 0.2523], ["Ta", 0.2512, 0.9556, 0.3351], ["O", 0.973, 0.3592, 0.0886], ["O", 0.7547, 0.45, 0.9219], ["O", 0.2525, 0.9209, 0.4915], ["O", 0.3615, 0.032, 0.8604], ["O", 0.5014, 0.0208, 0.0536], ["O", 0.544, 0.4165, 0.795], ["O", 0.6719, 0.6221, 0.7101], ["O", 0.1628, 0.441, 0.765], ["O", 0.91, 0.4756, 0.3678], ["O", 0.822, 0.6948, 0.9409], ["Ta", 0.8374, 0.1986, 0.6351], ["Nb", 0.1346, 0.4519, 0.9324], ["Nb", 0.0228, 0.9219, 0.0643], ["O", 0.4964, 0.6264, 0.896], ["O", 0.9207, 0.1513, 0.4878], ["O", 0.2295, 0.6724, 0.1022], ["O", 0.6854, 0.5058, 0.4842], ["O", 0.9548, 0.2389, 0.2636], ["O", 0.5924, 0.0368, 0.3688], ["O", 0.5537, 0.9934, 0.721], ["Nb", 0.5713, 0.3466, 0.1872], ["Nb", 0.3615, 0.6649, 0.9809], ["O", 0.6994, 0.7623, 0.3172], ["Nb", 0.2332, 0.9268, 0.8454], ["O", 0.7075, 0.8911, 0.5375], ["O", 0.8448, 0.529, 0.1329], ["O", 0.3487, 0.48, 0.4008], ["O", 0.2625, 0.668, 0.513], ["O", 0.1329, 0.0419, 0.7816], ["O", 0.5364, 0.33, 0.385], ["O", 0.7064, 0.1236, 0.5795]]}, "structure_after_r2scan": {"lattice_angstrom": [[11.645, -0.119, 0.047], [-0.119, 11.506, 0.039], [0.047, 0.039, 11.508]], "sites_fractional": [["Nb", 0.9675, 0.09, 0.3487], ["Nb", 0.5632, 0.9878, 0.2077], ["Nb", 0.0205, 0.149, 0.8376], ["O", 0.7422, 0.3335, 0.2377], ["Ta", 0.1992, 0.5298, 0.4276], ["O", 0.1142, 0.4551, 0.5422], ["O", 0.2531, 0.8424, 0.7115], ["Nb", 0.5198, 0.0247, 0.8907], ["O", 0.044, 0.5763, 0.9971], ["O", 0.8712, 0.3658, 0.5766], ["O", 0.124, 0.8603, 0.9479], ["O", 0.1543, 0.4177, 0.3016], ["O", 0.1194, 0.0646, 0.3695], ["Nb", 0.5144, 0.4963, 0.4392], ["O", 0.7017, 0.9422, 0.1392], ["O", 0.4153, 0.3724, 0.1703], ["O", 0.5055, 0.8418, 0.2303], ["O", 0.4336, 0.704, 0.6767], ["O", 0.3852, 0.0312, 0.2944], ["O", 0.5869, 0.1684, 0.8816], ["O", 0.4681, 0.8805, 0.5241], ["O", 0.219, 0.4146, 0.0661], ["Nb", 0.0173, 0.201, 0.0868], ["O", 0.0871, 0.0694, 0.9911], ["Ta", 0.6556, 0.3324, 0.8704], ["O", 0.5466, 0.1815, 0.2192], ["Ta", 0.2561, 0.3355, 0.21], ["Ta", 0.0193, 0.4307, 0.6886], ["O", 0.8606, 0.6893, 0.4791], ["O", 0.1016, 0.2774, 0.9213], ["O", 0.4439, 0.6421, 0.1278], ["O", 0.5067, 0.653, 0.3937], ["O", 0.8948, 0.0855, 0.7401], ["O", 0.6325, 0.8942, 0.9128], ["O", 0.0077, 0.2621, 0.7052], ["Ta", 0.8386, 0.5203, 0.5112], ["Ta", 0.4642, 0.176, 0.375], ["O", 0.1102, 0.6342, 0.3345], ["O", 0.3492, 0.8199, 0.9307], ["O", 0.2644, 0.5702, 0.903], ["Ta", 0.3392, 0.7918, 0.5788], ["O", 0.6665, 0.714, 0.1034], ["O", 0.321, 0.2383, 0.3381], ["O", 0.9658, 0.0528, 0.1703], ["Ta", 0.578, 0.0028, 0.5628], ["Nb", 0.5303, 0.5808, 0.7371], ["Ta", 0.7374, 0.8307, 0.0114], ["Ta", 0.8842, 0.3987, 0.2281], ["O", 0.8821, 0.9134, 0.9959], ["O", 0.48, 0.4931, 0.5931], ["Nb", 0.5607, 0.6768, 0.2296], ["O", 0.9651, 0.4554, 0.8475], ["O", 0.1706, 0.2081, 0.1531], ["O", 0.6115, 0.3342, 0.0369], ["O", 0.4667, 0.127, 0.5304], ["O", 0.894, 0.94, 0.3656], ["Ta", 0.8798, 0.5519, 0.9726], ["Ta", 0.1502, 0.7393, 0.2131], ["O", 0.7563, 0.2795, 0.755], ["O", 0.9089, 0.1722, 0.9598], ["O", 0.0012, 0.7745, 0.1471], ["O", 0.2778, 0.7983, 0.3054], ["O", 0.9315, 0.5623, 0.6447], ["O", 0.151, 0.9188, 0.1961], ["Nb", 0.791, 0.8211, 0.426], ["O", 0.5906, 0.5095, 0.2512], ["Ta", 0.2488, 0.9563, 0.338], ["O", 0.9731, 0.3639, 0.085], ["O", 0.7578, 0.4533, 0.9188], ["O", 0.2497, 0.9175, 0.4936], ["O", 0.3591, 0.0373, 0.8627], ["O", 0.4992, 0.0212, 0.0562], ["O", 0.5464, 0.4137, 0.7978], ["O", 0.6695, 0.6206, 0.7036], ["O", 0.1621, 0.445, 0.7643], ["O", 0.9101, 0.4789, 0.3688], ["O", 0.8234, 0.6976, 0.9396], ["Ta", 0.838, 0.197, 0.6351], ["Nb", 0.134, 0.4561, 0.9319], ["Nb", 0.0251, 0.9226, 0.0682], ["O", 0.4992, 0.6268, 0.8965], ["O", 0.9194, 0.1528, 0.4867], ["O", 0.2327, 0.6743, 0.1012], ["O", 0.6839, 0.5049, 0.4825], ["O", 0.9545, 0.2412, 0.2602], ["O", 0.5905, 0.0384, 0.3716], ["O", 0.547, 0.9912, 0.7211], ["Nb", 0.5731, 0.3474, 0.1892], ["Nb", 0.3644, 0.6686, 0.9792], ["O", 0.6987, 0.7627, 0.3176], ["Nb", 0.2335, 0.9294, 0.8442], ["O", 0.7029, 0.8902, 0.5385], ["O", 0.8459, 0.5314, 0.1333], ["O", 0.3491, 0.477, 0.3954], ["O", 0.2629, 0.6637, 0.5108], ["O", 0.1314, 0.0397, 0.7798], ["O", 0.535, 0.3296, 0.3836], ["O", 0.7053, 0.123, 0.5811]]}, "run_times": ["r²SCAN and HSE06 on the channel's crystal in our DFT code (8 atoms): 8 s on 16 vCPUs (Intel Xeon).", "melt and quench of the insulator on the channel with PET-MAD, 10 runs (271 atoms): 747 to 1,619 s each on 16 vCPUs (AMD EPYC, Intel Xeon).", "r²SCAN relaxation of the stack in our DFT code, 10 runs (367 atoms): 195 to 731 s each on 16 vCPUs (AMD EPYC, Intel Xeon).", "melt, quench and vibrations of the glass with PET-MAD, on its energy's gradient, 6 runs (98 atoms): 2,170 to 2,388 s each on 4 vCPUs (Intel Xeon).", "r²SCAN relaxation of the glass in our DFT code, 6 runs (98 atoms): 150 to 991 s each on 16 vCPUs (AMD EPYC, Intel Xeon).", "levels of the glass in our DFT code, once with HSE06 and twice with dielectric-dependent PBE0, 6 runs (98 atoms): 234 to 386 s each on 16 vCPUs (AMD EPYC)."]}